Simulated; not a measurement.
{"formula": "CuInZrTe2S", "space_group": "Cmcm", "property": "band gap under pressure", "method": {"name": "r²SCAN, from cells of slightly less and more volume with the shape and atoms relaxed, at 0 K", "program": "dft", "known_error": "In our tests of r²SCAN on nine mostly stiff crystals without moments, the gap's dE/d ln V was on average 1.0 eV from the measured one and its dE/dP 7 meV per GPa, though a soft crystal's error per GPa can be many times that."}, "notes": ["The remaining notes are on the crystal's structure and ground state.", "r²SCAN puts Cu's and Ag's filled d levels too high, so such a compound's gap is typically 0.6 to 1.1 eV too narrow, and can close."], "caution": "Some of these results are doubtful; see the notes after them.", "structure": {"cell": {"a": 3.958, "b": 15.061, "c": 10.078}, "sites": [["Cu", "4c", 0, 0.4739, 0.25], ["In", "4c", 0, 0.7184, 0.25], ["Zr", "4a", 0, 0, 0], ["Te", "8f", 0, 0.3625, 0.054], ["S", "4c", 0, 0.0551, 0.25]], "relaxed_in": "r²SCAN", "starting_structure": "a calculated one from the Open Quantum Materials Database"}, "values": {"gap_slope_with_pressure_meV_per_GPa": null, "gap_slope_with_log_volume_eV": null, "least_direct_gap_slope_with_log_volume_eV": null, "hydrostatic_bulk_modulus_GPa": 35.0}, "ground_state": {"method": "r²SCAN", "program": "dft", "energy_above_hull_meV_per_atom": 96, "band_gap_eV": 0.07, "band_gap_with_spin_orbit_eV": 0.0, "magnetic_order": "none"}, "notes_on_the_results": {"notes": ["With 1% less and more volume (steps of 0.01 in ln V), and the shape and atoms relaxed, the pressure changes by +0.36 and −0.34 GPa, which is a bulk modulus of 35.0 GPa. Each 1% of volume changes a by 0.25%, b by 0.53% and c by 0.22%.", "The r²SCAN gap falls under 0.05 eV, which counts as none, when squeezed, so no slope is given. From the squeezed cell to the stretched one, the conduction bands begin 0.047, 0.066 and 0.079 eV above the top of the valence bands.", "Spin–orbit coupling closes the gap in r²SCAN, so these values, which leave it out, may be far off."]}, "run_times": {"this_property": ["r²SCAN relaxation in a fixed cell, 6 runs (12 atoms, 320 k-points): from 14 s (1 step) to 40 s (6 steps) on 16 vCPUs (AMD EPYC), summing to 2.8 min.", "r²SCAN single point with band energies, 3 runs (12 atoms, 144 k-points): from 15 s to 17 s (both of those: bands at 160 k-points) on 16 vCPUs (AMD EPYC), summing to 49 s.", "Together these used 58 vCPU-minutes."]}}